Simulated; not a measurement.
{"formula": "VMnCoIr", "space_group": "Pmmm", "property": "magnetic ground state among collinear orders", "method": {"name": "r²SCAN", "program": "dft", "known_error": "On metals of V to Ni other than oxides and halides in our tests, it told rightly whether a magnet has a net moment or is an antiferromagnet in 82 of 96, made strong magnets' net moments 14% too large on average, and gave moments to 13 of 22 that have no magnetic order. Its competing phases and elements may have used any of our builds. Put on one zero, their energies agreed within 0.13 meV per atom in nine of ten, but about one magnetic run in fifty ended in another state."}, "notes": ["The moments are spins alone, and a site's is that within a sphere whose radius is about 0.4 of its atom's shortest bond.", "The values with spin–orbit coupling rest on a further run, with no atom moved and the spins started along c. All the others leave it out.", "The polarisation is averaged over about 0.1 eV.", "Moments that are too large can reverse the polarisation's sign, as they do in iron.", "r²SCAN puts the magnetic metals Cr, Fe and Co too low in energy beside many of their compounds, so one that has been made can seem unstable, most of all where that element is among its competing phases.", "In our tests r²SCAN made most magnetic metals' net moments too large, a few by over half. A weak moment can be several times too large, and even a large one may not be real."], "caution": "Some of these results are doubtful; see the notes after them.", "structure": {"cell": {"a": 2.979, "b": 4.14, "c": 4.24}, "sites": [["V", "1a", 0, 0, 0], ["Mn", "1g", 0, 0.5, 0.5], ["Co", "1d", 0.5, 0, 0.5], ["Ir", "1f", 0.5, 0.5, 0]], "relaxed_in": "r²SCAN", "starting_structure": "a calculated one from the Alexandria database"}, "values": {"magnetic_order": "ferromagnetic", "kind_of_order_is_decided_in_this_method": true, "net_moment_μB_per_formula_unit": 5.82, "magnetisation_T": 1.3, "site_moments_μB": {"V": 0.46, "Mn": 3.53, "Co": 1.68, "Ir": 0.24}, "spin_polarisation_at_fermi_level_percent": 70, "with_spin_orbit": {"sizes_of_spin_moments_μB": {"V": 0.47, "Mn": 3.53, "Co": 1.68, "Ir": 0.23}, "net_spin_moment_μB_per_formula_unit": 5.82}, "without_it_on_the_same_k_points": {"sizes_of_spin_moments_μB": {"V": 0.47, "Mn": 3.53, "Co": 1.68, "Ir": 0.24}, "net_spin_moment_μB_per_formula_unit": 5.82}, "list_of_orders": [{"order": "parallel spins", "energy_meV_per_magnetic_atom": 0}, {"order": "spins opposed in none of the Co–Mn pairs at 2.55 Å and all of the Mn–Mn pairs at 4.25 Å", "energy_meV_per_magnetic_atom": 60}, {"order": "spins opposed in half of the Co–Mn pairs at 2.55 Å and all of the Mn–Mn pairs at 4.25 Å", "energy_meV_per_magnetic_atom": 180}, {"order": "Co opposed to Mn (spins opposed in all of the Co–Mn pairs at 2.55 Å and none of the Mn–Mn pairs at 4.25 Å)", "energy_meV_per_magnetic_atom": 302}]}, "ground_state": {"method": "r²SCAN", "program": "dft", "energy_above_hull_meV_per_atom": 62}, "notes_on_the_results": {"notes": ["By their coarse meshes of k-points, the list's energies can be several meV off.", "The crystal's relaxation moved far from the starting structure.", "This is the lowest state found from 26 collinear starts. The list's distances and energies, per Mn or Co atom, are from rougher runs with fewer k-points, on one structure close to the final one. With the two compared states relaxed and with the full k-points, the best other state lies 62 meV per Mn or Co atom higher. The list leaves out further states, from +191 up."]}}